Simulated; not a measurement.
{"formula": "KCuRuF6", "space_group": "C2", "property": "magnetic ordering temperature, exchange couplings and magnons", "method": {"name": "r²SCAN fit to collinear orders' energies, with a classical Monte Carlo", "program": "The DFT code and UppASD 6.0.2", "known_error": "Our tests had too few crystals with such spins to give its error."}, "notes": ["These values belong to the calculated collinear order, which may well not be the real one, and another order would have others.", "The couplings are from the energies of collinear orders, with the relaxed crystal held. 20 runs were made, in cells of up to 18 atoms. The k-meshes have 72 to 128 points.", "The Curie–Weiss temperature is much rougher than an ordering temperature, and can have the wrong sign where couplings compete.", "With the same couplings, quantum spins S would have mean-field and Curie–Weiss temperatures (S + 1)/S times as large as these classical ones.", "The remaining notes are on the crystal's structure and ground state.", "r²SCAN can choose the wrong magnetic order, or give one to a crystal that really has none."], "caution": "Some of these results are doubtful; see the notes after them.", "structure": {"cell": {"a": 5.593, "b": 8.99, "c": 5.693, "beta": 92.37}, "sites": [["K", "2a", 0, 0, 0], ["Cu", "2b", 0, 0.6849, 0.5], ["Ru", "2b", 0, 0.3458, 0.5], ["F", "4c", 0.1344, 0.5169, 0.6899], ["F", "4c", 0.1537, 0.2016, 0.7088], ["F", "4c", 0.1891, 0.8354, 0.6684]], "relaxed_in": "r²SCAN", "starting_structure": "a calculated one from the Alexandria database"}, "values": {"curie_temperature_K": null}, "ground_state": {"method": "r²SCAN", "program": "dft", "energy_above_hull_meV_per_atom": 52, "magnetic_order": "ferromagnetic", "kind_of_order_is_decided_in_this_method": false}, "notes_on_the_results": {"notes": ["This fit gave KCuF₃ five times its measured temperature, so with spins on Cu none of the figures below is given as a value.", "They are fitted to E = −Σ J e·e over pairs of unit vectors, so a positive J favours parallel spins. There are 7 couplings, out to 5.7 Å, which take in those of longer bonds. Of the couplings, 4 are too small to tell from none, and taken as none. The fit has no separate term for one bond within that reach, at 5.69 Å, so its coupling is either missing or taken in by others. The fit misses the energies by 0.75 meV per spin, where those energies span 39 meV per spin. So large a misfit could hide weak couplings that matter, so the results are rough. The spins are Cu 1.0 and Ru 1.0 μB, by the orders' net moments.", "The chief couplings in meV, each with the first atom's number of such neighbours: Cu–Ru +5.0 (1 at 3.05 Å), +16.6 (2 at 3.15 Å); Ru–Ru −3.1 (2 at 5.59 Å).", "All of one atom's couplings add up to: Cu +38.2, Ru +32.0 meV.", "In the model this order is stable against every small turn, so no spiral, canting or other order lies lower.", "In a classical Monte Carlo (UppASD) it orders at 36 K, against 136 K in mean field. In one direction its order has next to no stiffness, since its layers or chains are hardly coupled or since couplings cancel, and a lone layer or chain of such spins never quite orders. So the Monte Carlo's figure is only an estimate: the temperature at which the order spreads across the finite sample that was simulated, or across one of its layers. Whether and where the real crystal orders would depend on its anisotropy and on quantum fluctuations, which are left out. The Curie–Weiss temperature is +136 K for these classical spins.", "Magnons, by UppASD's linear spin-wave theory without anisotropy: their band is 153 meV wide, and some spins twist almost freely, at least in one direction, so no stiffness is given for the long waves.", "The remaining notes are on the crystal's structure and ground state.", "The crystal's relaxation began in space group P312 with 9 atoms in the primitive cell, and didn't keep that symmetry.", "The magnetic order is undecided, since the lowest states are too close to rank with confidence.", "Without a U, the gap in r²SCAN of a compound with moments on an open d shell can be several times too narrow.", "The ground state leaves out spin–orbit coupling, which is strong on Ru, and can change or remove the moments, and with them the order and any gap."]}, "run_times": {"this_property": ["r²SCAN single point, 18 runs (18 atoms, spin-polarised): from 10 s (75 k-points) to 46 s (72 k-points) on 16 vCPUs (Intel Xeon), summing to 8.0 min.", "r²SCAN single point, 2 runs (9 atoms, 128 k-points, spin-polarised): 52 s each on 4 vCPUs (Intel Xeon).", "UppASD, classical Heisenberg Monte Carlo temperature scan with the model's ground state and spin waves (2 spins and 4 couplings per cell, supercells of some thousands of spins): 28 s on 16 vCPUs (AMD EPYC).", "Together these used 2.4 vCPU-hours."]}}